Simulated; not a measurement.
{"formula": "C4H9NO", "space_group": "P2_1/c", "property": "band gap", "method": {"name": "HSE06, without phonons or spin–orbit coupling, but for the values that name the coupling", "program": "dft", "known_error": "In our tests on crystals of molecules or rare-gas atoms, HSE06's gap was 2 to 4.6 eV narrower than our G₀W₀'s and 3.8 narrower than one measured band gap, though 0.3 above one edge of absorption."}, "notes": ["Coordinates of k are in the reciprocal axes of the conventional cell."], "values": {"band_gap_eV": 6.62, "gap_type": "indirect", "valence_top_at": "zone-boundary point k = (0.5, 0.5, −0.5)", "conduction_bottom_at": "zone-boundary point k = (0.5, 0, 0)", "least_direct_gap_eV": 6.7, "least_direct_gap_at": "zone-boundary point k = (0.5, 0, 0)", "band_gap_with_spin_orbit_eV": 6.62}, "structure": {"cell": {"a": 9.258, "b": 5.886, "c": 9.644, "beta": 115.22}, "sites": [["C", "4e", 0.0937, 0.1886, 0.3952], ["C", "4e", 0.2199, 0.1415, 0.9011], ["C", "4e", 0.2227, 0.5677, 0.4953], ["C", "4e", 0.3415, 0.7454, 0.498], ["H", "4e", -0.0263, 0.2383, 0.8424], ["H", "4e", 0.0948, 0.0387, 0.3292], ["H", "4e", 0.1153, 0.1318, 0.5104], ["H", "4e", 0.1049, 0.6497, 0.4454], ["H", "4e", 0.1983, 0.0882, 0.7852], ["H", "4e", 0.2452, 0.5207, 0.6126], ["H", "4e", 0.3375, 0.2218, 0.9504], ["H", "4e", 0.3917, 0.6641, 0.2191], ["H", "4e", 0.4921, 0.5103, 0.1284], ["O", "4e", 0.3662, 0.7176, 0.8826], ["N", "4e", 0.4156, 0.6364, 0.1268]], "relaxed_in": "r²SCAN+rVV10", "starting_structure": "a measured one from the Crystallography Open Database"}, "ground_state": {"method": "r²SCAN+rVV10", "program": "dft", "energy_above_hull_meV_per_atom": 53, "band_gap_eV": 5.33, "magnetic_order": "none"}, "notes_on_the_results": {"notes": ["Spin–orbit coupling doesn't change the gap in r²SCAN on this structure, and so is taken not to change HSE06's.", "The remaining notes are on the crystal's structure and ground state.", "Its volume ends 9% smaller than in the measured structure from which it began. The calculation leaves out thermal and zero-point expansion."]}, "run_times": {"this_property": ["HSE06 single point with band energies (60 atoms, 12 k-points, bands at 4 k-points): 15 s on 16 vCPUs (AMD EPYC).", "r²SCAN single point, 2 runs (60 atoms): 10 s (96 k-points) and 16 s (24 k-points) on 16 vCPUs.", "r²SCAN single point with band energies, 2 runs (60 atoms, 24 k-points): 9 s (bands at 31 k-points) and 12 s (bands at 63 k-points) on 16 vCPUs (AMD EPYC).", "r²SCAN+SOC single point with band energies (60 atoms, 24 k-points, with a search for the band edges over many further k-points): 17 s on 16 vCPUs (AMD EPYC).", "Together these used 21 vCPU-minutes.", "Of these, the runs added for a study of the band edges with spin–orbit coupling (methods run: r²SCAN, r²SCAN+SOC) used 17 vCPU-minutes.", "A calculation may also rest on runs that weren't added for it."]}}